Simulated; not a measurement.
{"formula": "Na6W6O19(SeO3)2", "space_group": "C2", "property": "spin–orbit splittings at the band edges", "method": {"name": "r²SCAN with spin–orbit coupling", "program": "dft", "known_error": "In our tests on 11 semiconductors with no atom heavier than tellurium, r²SCAN's split-off energies were typically 5% under the measured ones (in Carrier and Wei, arXiv:cond-mat/0403409), while its gaps are usually too narrow, and its spin splittings have had only one test against measurement (Sakano et al., arXiv:1205.3005)."}, "notes": ["The bands, and so the gap, were made self-consistent with spin–orbit coupling, with no atom moved.", "Coordinates of k are in the reciprocal axes of the conventional cell.", "The remaining notes are on the crystal's structure and ground state.", "The gap in r²SCAN is typically 20 to 30% too narrow, by our tests.", "With spin–orbit coupling a gap in r²SCAN is usually too narrow, so it needn't be nearer the real one than the gap without."], "caution": "The crystal's structure or ground state is in some doubt; see the notes after the results.", "values": {"r²SCAN_gap_without_the_coupling_eV": 2.61, "r²SCAN_gap_with_the_coupling_eV": 2.49, "valence_top_at": "near k = (0.33, 0.33, −0.5)", "conduction_bottom_at": "near k = (0.75, 0, −0.27)", "valence_spin_splitting_meV": 3, "conduction_spin_splitting_meV": 6}, "structure": {"cell": {"a": 42.282, "b": 7.267, "c": 6.753, "beta": 98.68}, "sites": [["Na", "4c", 0.037, 0.0014, 0.3175], ["Na", "4c", 0.0372, 0.5027, 0.2725], ["Na", "4c", 0.1157, 0.5021, 0.0087], ["Na", "4c", 0.1778, 0.5, 0.7589], ["Na", "4c", 0.1824, 0.2192, 0.2553], ["Na", "4c", 0.2484, 0.4442, 0.5503], ["W", "4c", 0.0454, 0.2522, 0.8035], ["W", "4c", 0.0452, 0.7527, 0.8033], ["W", "4c", 0.1078, 0.2551, 0.5283], ["W", "4c", 0.1081, 0.74, 0.5312], ["W", "4c", 0.1814, 0.0003, 0.7279], ["W", "4c", 0.2483, 0.7272, 0.969], ["Se", "4c", 0.1143, 0.0024, 0.0032], ["Se", "4c", 0.1892, 0.6422, 0.2688], ["O", "4c", 0.0054, 0.2991, 0.7242], ["O", "4c", 0.0052, 0.7058, 0.7251], ["O", "4c", 0.0441, 0.0023, 0.7055], ["O", "4c", 0.0475, 0.1991, 0.0569], ["O", "4c", 0.0476, 0.8055, 0.057], ["O", "4c", 0.0601, 0.5022, 0.8506], ["O", "4c", 0.065, 0.2962, 0.5283], ["O", "4c", 0.065, 0.7082, 0.5332], ["O", "4c", 0.1008, 0.1883, 0.8496], ["O", "4c", 0.1014, 0.8156, 0.8521], ["O", "4c", 0.1017, 0.0005, 0.4857], ["O", "4c", 0.112, 0.6864, 0.2877], ["O", "4c", 0.1138, 0.3096, 0.2877], ["O", "4c", 0.1193, 0.4992, 0.6438], ["O", "4c", 0.1522, 0.1875, 0.6405], ["O", "4c", 0.1514, 0.8141, 0.6404], ["O", "4c", 0.1541, 0.0097, 0.9985], ["O", "4c", 0.1729, 0.5006, 0.084], ["O", "4c", 0.1948, 0.4956, 0.4629], ["O", "4c", 0.2013, 0.003, 0.521], ["O", "4c", 0.2061, 0.8023, 0.8767], ["O", "4c", 0.2092, 0.1593, 0.8936], ["O", "4c", 0.23, 0.6708, 0.2366], ["O", "4c", 0.2398, 0.2471, 0.2677], ["O", "4c", 0.2408, 0.4644, 0.9255]], "relaxed_in": "r²SCAN", "starting_structure": "a measured one from the Crystallography Open Database"}, "ground_state": {"method": "r²SCAN", "program": "dft", "energy_above_hull_meV_per_atom": 0, "magnetic_order": "none"}, "notes_on_the_results": {"notes": ["Without the coupling, neither edge is a threefold level that lies clear of the other bands, so no split-off energy is given.", "Spins at the valence edge: the band's two branches lie 2.7 meV apart. The edge lies 0.146 Å⁻¹ from the zone-boundary point k = (0.5, 0.5, −0.5), where time reversal makes them meet, and 8.6 meV higher than the band there. That is more than the splitting, so the edge has been moved by something else, and no linear coefficient describes it.", "Spins at the conduction edge: the band's two branches lie 6.3 meV apart. The edge is a valley away from the k-points at which time reversal makes them meet, so it has no linear coefficient.", "The remaining notes are on the crystal's structure and ground state.", "The ground state's band edges weren't searched for again with spin–orbit coupling, so its gap with that may be too wide."]}, "run_times": {"this_property": ["r²SCAN+SOC single point with band energies (78 atoms, 20 k-points, with a search for the band edges over many further k-points): 20 min on 16 vCPUs (Intel Xeon)."]}}